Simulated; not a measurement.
{"material": "amorphous Zn₇₈Zr₁₃Ge₉ oxide", "family": "amorphous oxide semiconductors", "design": {"base": "Zn", "second": "Zr", "second_percent": 13, "third": "Ge", "third_percent": 9, "fourth": null, "fourth_percent": 0}, "nominal_atomic_percent": {"Ge": 4.05, "O": 54.95, "Zn": 35.14, "Zr": 5.86}, "method": "One cell of this glass, which learned potentials quenched from the melt and DFT then relaxed. One cell's values scatter about the glass's. Springs kept the hot anions from pairing. So fast a quench leaves more disorder than a real glass has, and the composition may really crystallise or unmix. VASP then calculated the cells in r²SCAN+rVV10 at one k-point, without spin. A cell counts as relaxed if no force is over 0.15 eV/Å. A learned potential proposes how the ions follow a strain or a field, and directions in which it slides are pinned. That can leave one cell's modulus a fifth too high. The moduli are Voigt's averages, an upper bound. Neighbours are counted within 1.32 times the cation's usual distance to its three nearest anions, and their means are over the cations. The mean bond length averages each kind of bond's median. The formation energy is from the elements' crystals and molecules, whose runs had their own cutoff and k-meshes, with no correction. The electrons' responses are plain r²SCAN's. The spectrum is of independent electrons on a finer mesh, with the empty bands raised by HSE06's shift. Tauc's line is fitted where α is 30,000 to 200,000 per cm, and no gap is given where it ends well below the cells' lowest transitions. The index is at 633 nm, from ε∞ in a finite field, with that spectrum's dispersion.", "check_against_measurements": {"summary": "Against measurements on dense films and bulk glasses of oxides and oxynitrides, this method's mean error, and its root-mean-square error in a change, were: density 1% low and 5% (45 cases); Young's modulus 18% low and 21% (29 cases); index 1% high and 3% (34 cases); dielectric constant κ 3% low and 37% (76 cases); Tauc gap 13% low and 23% (31 cases, and 1 with no value). Over amorphous materials of all sorts, they were 1% high and 2% for 50 bond lengths, and 1% high and 13% for 53 coordination numbers. No formation energy or thermal conductivity was compared.", "properties": {"density": {"bar": "met", "least_change_taken_as_resolved": "12%"}, "Young's modulus": {"bar": "missed, with an error in a change of 21% (23% among films), against a bar of 11% and 64% for predicting no change", "least_change_taken_as_resolved": "26%"}, "refractive index": {"bar": "missed, with an error in a change of 4.1% among films, against a bar of 3.5% and 19% for predicting no change", "least_change_taken_as_resolved": "7%"}, "dielectric constant κ": {"bar": "missed, with an error in a change of 37% (45% among films), against a bar of 15% and 90% for predicting no change", "least_change_taken_as_resolved": "57%"}, "mean bond length": {"bar": "missed, with an error in a change of 2.7% among films, against a bar of 2% and 22% for predicting no change", "least_change_taken_as_resolved": "4%"}, "mean coordination number": {"bar": "missed, with an error in a change of 13% (15% among films), against a bar of 10% and 69% for predicting no change", "least_change_taken_as_resolved": "17%"}}}, "atoms_in_the_cell": {"Ge": 4, "O": 56, "Zn": 36, "Zr": 6}, "density_g_per_cm3": 5.291, "youngs_modulus_gpa": 83.996, "mean_coordination": 4.457, "mean_bond_length_angstrom": 1.991, "formation_energy_ev_per_atom": -1.925, "bulk_modulus_gpa": 93.201, "shear_modulus_gpa": 31.114, "failures": [], "structure_from_the_learned_potential": {"cubic_cell_side_angstrom": 10.896, "positions_angstrom": {"Ge": [[5.07, 6.032, 8.883], [1.503, 2.515, 9.183], [7.14, 0.043, 3.453], [4.002, 10.529, 5.706]], "O": [[5.322, 10.327, 8.95], [3.656, 4.979, 1.605], [4.142, 2.7, 3.657], [3.139, 2.042, 8.629], [7.923, 8.076, 8.025], [8.272, 0.71, 9.627], [0.039, 9.351, 7.997], [6.985, 0.999, 2.016], [10.496, 6.794, 8.808], [9.675, 2.347, 2.908], [7.656, 10.568, 7.081], [2.423, 7.189, 5.152], [4.504, 2.206, 0.661], [0.407, 8.174, 0.313], [1.498, 1.86, 3.625], [7.039, 3.483, 0.72], [7.354, 7.17, 4.691], [0.053, 10.827, 1.384], [10.591, 0.679, 5.548], [6.851, 1.092, 4.825], [3.97, 4.666, 8.989], [0.353, 4.873, 0.851], [5.145, 6.582, 7.187], [6.351, 9.36, 3.245], [4.63, 1.053, 6.549], [4.835, 9.005, 6.049], [6.159, 2.548, 8.711], [1.024, 4.144, 8.791], [8.324, 2.306, 6.911], [6.609, 3.939, 3.287], [5.808, 3.77, 6.33], [8.331, 5.445, 6.612], [8.802, 10.459, 3.847], [4.768, 6.284, 4.128], [2.979, 4.228, 6.218], [9.526, 5.45, 3.174], [6.701, 5.435, 9.189], [2.404, 7.119, 8.188], [2.589, 10.239, 6.762], [1.59, 4.615, 3.401], [6.43, 6.597, 1.51], [3.439, 7.816, 2.073], [2.948, 10.638, 1.577], [0.947, 9.788, 3.744], [5.528, 9.617, 0.753], [0.438, 1.319, 8.477], [9.993, 7.669, 5.362], [3.99, 10.65, 4.004], [8.995, 8.172, 2.114], [0.967, 7.233, 2.804], [2.455, 9.86, 9.763], [8.947, 3.607, 9.21], [9.022, 6.024, 0.09], [4.69, 7.267, 10.052], [1.614, 2.336, 0.03], [8.222, 8.979, 10.565]], "Zn": [[10.773, 3.882, 2.843], [5.59, 8.076, 4.547], [5.043, 3.539, 2.019], [4.369, 9.473, 2.414], [4.617, 2.963, 9.846], [6.642, 5.835, 3.319], [6.476, 1.224, 7.18], [8.774, 8.492, 4.02], [3.511, 0.091, 8.425], [7.074, 7.012, 6.678], [1.653, 0.362, 0.298], [7.953, 2.844, 2.326], [4.144, 2.913, 7.119], [4.548, 6.606, 0.989], [3.161, 1.164, 2.888], [3.37, 7.861, 6.699], [9.727, 9.569, 0.732], [0.699, 10.853, 6.954], [7.53, 2.333, 10.251], [9.482, 1.789, 8.472], [7.268, 5.292, 0.276], [8.722, 0.688, 5.793], [4.264, 9.182, 10.247], [4.652, 5.242, 5.729], [9.123, 5.87, 4.951], [5.438, 0.613, 0.838], [10.35, 4.904, 9.842], [2.461, 3.308, 4.53], [1.539, 9.094, 1.978], [8.7, 7.281, 9.623], [2.29, 5.218, 7.818], [0.826, 8.176, 4.697], [2.072, 4.036, 1.02], [9.808, 7.914, 7.238], [7.109, 8.447, 1.313], [5.841, 2.739, 4.625]], "Zr": [[1.069, 8.23, 9.259], [10.301, 6.589, 1.657], [10.836, 0.632, 3.489], [7.541, 3.975, 7.701], [7.308, 9.965, 8.915], [2.736, 6.296, 3.342]]}}, "structure_relaxed_by_dft": {"cubic_cell_side_angstrom": 10.866, "positions_angstrom": {"Ge": [[5.048, 6.017, 8.85], [1.488, 2.515, 9.147], [7.119, 0.034, 3.435], [4.008, 10.523, 5.666]], "O": [[5.276, 10.292, 8.913], [3.654, 4.967, 1.609], [4.146, 2.709, 3.652], [3.129, 2.04, 8.611], [7.89, 8.051, 8.002], [8.239, 0.691, 9.621], [0.019, 9.341, 7.98], [6.96, 0.995, 1.997], [10.465, 6.768, 8.792], [9.642, 2.333, 2.89], [7.629, 10.535, 7.073], [2.434, 7.163, 5.159], [4.43, 2.198, 0.692], [0.427, 8.143, 0.332], [1.509, 1.854, 3.581], [6.954, 3.469, 0.737], [7.342, 7.148, 4.689], [0.036, 10.819, 1.363], [10.57, 0.699, 5.517], [6.829, 1.073, 4.816], [3.954, 4.645, 8.962], [0.366, 4.857, 0.85], [5.122, 6.577, 7.157], [6.344, 9.312, 3.217], [4.614, 1.084, 6.517], [4.85, 9.005, 6.024], [6.139, 2.536, 8.705], [0.996, 4.136, 8.733], [8.309, 2.292, 6.894], [6.62, 3.935, 3.317], [5.804, 3.781, 6.339], [8.331, 5.422, 6.614], [8.786, 10.424, 3.831], [4.762, 6.273, 4.102], [2.969, 4.222, 6.196], [9.49, 5.416, 3.168], [6.69, 5.429, 9.161], [2.403, 7.109, 8.176], [2.585, 10.203, 6.712], [1.584, 4.596, 3.388], [6.405, 6.58, 1.51], [3.411, 7.799, 2.057], [2.951, 10.604, 1.538], [0.965, 9.761, 3.719], [5.523, 9.594, 0.729], [0.44, 1.3, 8.445], [9.979, 7.638, 5.357], [4.012, 10.643, 3.96], [8.97, 8.147, 2.116], [0.962, 7.199, 2.816], [2.422, 9.844, 9.721], [8.918, 3.567, 9.229], [8.987, 5.993, 0.105], [4.68, 7.259, 10.019], [1.583, 2.336, 0.028], [8.204, 8.938, 10.532]], "Zn": [[10.745, 3.862, 2.812], [5.574, 8.055, 4.526], [5.061, 3.546, 2.02], [4.362, 9.449, 2.393], [4.599, 2.951, 9.844], [6.649, 5.826, 3.31], [6.453, 1.219, 7.175], [8.762, 8.464, 4.026], [3.489, 0.096, 8.385], [7.054, 6.975, 6.659], [1.633, 0.363, 0.279], [7.924, 2.843, 2.334], [4.139, 2.934, 7.129], [4.525, 6.587, 0.973], [3.179, 1.189, 2.825], [3.376, 7.876, 6.696], [9.699, 9.537, 0.734], [0.706, 10.82, 6.915], [7.512, 2.319, 10.251], [9.451, 1.745, 8.46], [7.231, 5.271, 0.281], [8.699, 0.675, 5.771], [4.22, 9.163, 10.229], [4.642, 5.231, 5.701], [9.113, 5.843, 4.947], [5.405, 0.62, 0.822], [10.321, 4.88, 9.83], [2.452, 3.285, 4.525], [1.561, 9.048, 1.958], [8.662, 7.234, 9.591], [2.259, 5.222, 7.772], [0.842, 8.158, 4.692], [2.084, 4.006, 1.03], [9.762, 7.907, 7.223], [7.088, 8.422, 1.303], [5.831, 2.73, 4.64]], "Zr": [[1.056, 8.211, 9.234], [10.269, 6.57, 1.66], [10.809, 0.629, 3.454], [7.538, 3.953, 7.699], [7.265, 9.919, 8.903], [2.731, 6.269, 3.34]]}}, "run_times": ["melt and quench on the learned potential PET-MAD-S 1.6 (with VASP's single points, to correct its pressure), 6 runs (100 to 102 atoms): 2,508 to 4,656 s each on 16 vCPUs (AMD EPYC, Intel Xeon).", "r²SCAN+rVV10 relaxation in VASP, 6 runs (100 to 102 atoms): 581 to 3,474 s each on 16 vCPUs (AMD EPYC).", "r²SCAN response to a field in VASP, 4 runs (100 to 102 atoms): 2,158 to 4,740 s each on 16 vCPUs (AMD EPYC, Intel Xeon).", "r²SCAN+rVV10 force constants in VASP, 4 runs (100 to 102 atoms): 1,305 to 2,957 s each on 16 vCPUs (AMD EPYC).", "r²SCAN+rVV10 elastic constants in VASP, 6 runs (100 to 102 atoms): 1,635 to 2,726 s each on 16 vCPUs (AMD EPYC, Intel Xeon).", "HSE06 levels in VASP, 4 runs (100 to 102 atoms): 321 to 387 s each on 16 vCPUs (AMD EPYC).", "r²SCAN optical spectrum in VASP, 4 runs (100 to 102 atoms): 1,657 to 3,700 s each on 16 vCPUs (AMD EPYC, Intel Xeon)."]}